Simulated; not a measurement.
{"formula": "Ni5Pt6P", "space_group": "Immm", "property": "magnetic ground state among collinear orders", "method": {"name": "r²SCAN", "program": "dft", "known_error": "On metals of V to Ni other than oxides and halides in our tests, it told rightly whether a magnet has a net moment or is an antiferromagnet in 82 of 96, made strong magnets' net moments 14% too large on average, and gave moments to 13 of 22 that have no magnetic order. Its competing phases and elements may have used any of our builds. Put on one zero, their energies agreed within 0.13 meV per atom in nine of ten, but about one magnetic run in fifty ended in another state."}, "notes": ["The moments are spins alone, and a site's is that within a sphere whose radius is about 0.4 of its atom's shortest bond.", "A label such as Ni1 counts that element's sites, in the structure's order.", "The values with spin–orbit coupling rest on a further run, with no atom moved and the spins started along c. All the others leave it out.", "Moments that are too large can reverse the polarisation's sign, as they do in iron.", "In our tests r²SCAN made most magnetic metals' net moments too large, a few by over half. A weak moment can be several times too large, and even a large one may not be real."], "caution": "Some of these results are doubtful; see the notes after them.", "values": {"magnetic_order": "ferromagnetic", "kind_of_order_is_decided_in_this_method": true, "net_moment_μB_per_formula_unit": 5.77, "magnetisation_T": 0.42, "site_moments_μB": {"Ni1": 1.04, "Ni2": 0.88, "Ni3": 1.01, "Pt1": 0.19, "Pt2": 0.23}, "spin_polarisation_at_fermi_level_percent": -54, "with_spin_orbit": {"sizes_of_spin_moments_μB": {"Ni": {"from": 0.83, "to": 1.01}, "Pt": 0.21}, "net_spin_moment_μB_per_formula_unit": 5.5}, "without_it_on_the_same_k_points": {"sizes_of_spin_moments_μB": {"Ni": {"from": 0.85, "to": 1.03}, "Pt": 0.21}, "net_spin_moment_μB_per_formula_unit": 5.65}, "list_of_orders": [{"order": "parallel spins", "energy_meV_per_magnetic_atom": 0}, {"order": "spins opposed in none of the Ni1–Ni3 pairs at 2.64 Å, none of the Ni2–Ni3 pairs at 2.67 Å and half at 3.52 Å", "energy_meV_per_magnetic_atom": 2.8}, {"order": "spins opposed in 1/4 of the Ni1–Ni3 pairs at 2.64 Å, 1/4 of the Ni2–Ni3 pairs at 2.67 Å and none at 3.52 Å", "energy_meV_per_magnetic_atom": 15.3}, {"order": "spins opposed in all of the Ni1–Ni3 pairs at 2.64 Å, none of the Ni2–Ni3 pairs at 2.67 Å and none at 3.52 Å", "energy_meV_per_magnetic_atom": 26}]}, "structure": {"cell": {"a": 3.95, "b": 6.979, "c": 11.553}, "sites": [["Ni", "2a", 0, 0, 0], ["Ni", "4i", 0, 0, 0.3092], ["Ni", "4j", 0.5, 0, 0.1532], ["Pt", "4h", 0, 0.2208, 0.5], ["Pt", "8l", 0, 0.2678, 0.164], ["P", "2d", 0.5, 0, 0.5]], "relaxed_in": "r²SCAN", "starting_structure": "a calculated one from the Alexandria database"}, "ground_state": {"method": "r²SCAN", "program": "dft", "energy_above_hull_meV_per_atom": 93}, "notes_on_the_results": {"notes": ["By their coarse meshes of k-points, the list's energies can be several meV off.", "The polarisation is averaged over about 0.1 eV, and is negative since it favours the minority spin.", "This is the lowest state found from 23 collinear starts. The list's distances and energies, per Ni, are from rougher runs with fewer k-points, on the structure to which parallel spins first relaxed. With the two compared states relaxed and with the full k-points, the best other state lies 14.7 meV per Ni higher. The list leaves out further states, from +25 up.", "Parallel spins gain 15.8 meV per Ni by a distortion that changes the crystal's symmetry, to which an opposed order led, and the comparison allows for that.", "A distortion to a lower symmetry shifts atoms by up to 0.02 Å, which is averaged out in the structure that is given."]}}